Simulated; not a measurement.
{"formula": "Ca12Al14O33", "space_group": "I-4", "property": "relaxed structure and ground state", "method": {"name": "MS2", "program": "VASP 6.6.1", "in_general": "The crystal is relaxed with density functional theory in VASP, a plane-wave PAW code, using MS2, a meta-GGA functional, with spin. DFT starts from a learned potential's guess (PET-MAD or PET-OMat) where that lies near the starting structure, and from the starting structure too where the guess goes far. A few collinear magnetic orders are tried wherever a moment survives, and the relaxation keeps the starting symmetry unless such an order lowers it. All this is at 0 K, for perfectly ordered crystals, without zero-point energy, spin–orbit coupling, a Hubbard U or long-range dispersion forces. VASP gives the energies, forces and stresses, and our own optimiser moves the atoms and the cell, with the stress corrected for the finite cutoff. In our tests, runs on one structure settled in states up to 0.17 eV per atom apart, and volumes were up to 8% too small.", "caveats": ["The real crystal has an extra oxide ion in a sixth of its cages, at random. This is an ordered model of it."]}, "structure": {"cell": {"a": 11.998, "c": 11.902}, "sites": [["Ca", "4e", 0, 0, 0.3212], ["Ca", "4f", 0, 0.5, 0.5141], ["Ca", "8g", 0.1115, 0.2469, 0.1228], ["Ca", "8g", 0.1352, 0.7541, 0.6232], ["Al", "2a", 0, 0, 0], ["Al", "2c", 0, 0.5, 0.25], ["Al", "8g", 0.0164, 0.769, 0.8569], ["Al", "8g", 0.0179, 0.7307, 0.3925], ["Al", "8g", 0.1259, 0.2503, 0.6256], ["O", "2b", 0, 0, 0.5], ["O", "8g", 0.0353, 0.1921, 0.7234], ["O", "8g", 0.0371, 0.308, 0.5251], ["O", "8g", 0.0577, 0.5973, 0.3412], ["O", "8g", 0.0594, 0.8933, 0.9207], ["O", "8g", 0.0676, 0.3182, 0.9366], ["O", "8g", 0.0693, 0.1936, 0.3068], ["O", "8g", 0.1474, 0.7116, 0.8162], ["O", "8g", 0.1534, 0.7795, 0.4272]], "relaxed_in": "MS2", "starting_structure": "a calculated one from the Alexandria database", "before_relaxation": {"space_group": "I-4", "cell": {"a": 12.117, "c": 12.015}, "sites": [["Ca", "4e", 0, 0, 0.3227], ["Ca", "4f", 0, 0.5, 0.5141], ["Ca", "8g", 0.1116, 0.2468, 0.1232], ["Ca", "8g", 0.1354, 0.7535, 0.6234], ["Al", "2a", 0, 0, 0], ["Al", "2c", 0, 0.5, 0.25], ["Al", "8g", 0.0167, 0.7694, 0.857], ["Al", "8g", 0.0179, 0.7304, 0.3927], ["Al", "8g", 0.1258, 0.2504, 0.6257], ["O", "2b", 0, 0, 0.5], ["O", "8g", 0.0352, 0.1921, 0.7234], ["O", "8g", 0.037, 0.3082, 0.5253], ["O", "8g", 0.0578, 0.5972, 0.3412], ["O", "8g", 0.0599, 0.8933, 0.9209], ["O", "8g", 0.0672, 0.3179, 0.9366], ["O", "8g", 0.0697, 0.1941, 0.3074], ["O", "8g", 0.1475, 0.7116, 0.8161], ["O", "8g", 0.1533, 0.7797, 0.4272]]}}, "values": {"volume_Å3_per_atom": 14.52, "density_g_per_cm3": 2.69, "formation_energy_eV_per_atom": -3.124, "band_gap_eV": 2.08, "least_direct_gap_eV": 2.08, "magnetic_order": "none"}, "notes_on_the_results": {"notes": ["Relaxed Ca₁₂Al₁₄O₃₃: space group I-4, 59 atoms in the primitive cell, 14.52 Å³ per atom, 2.69 g/cm³", "Neighbours: Ca1 has 5 O (1 at 2.13, 2 at 2.40 and 2 at 2.47 Å) [distorted CaO₅ square pyramid; 2 more O at 3.23 Å]. Ca2, Ca3 and Ca4 have 6 O at 2.31 to 2.54 Å [distorted CaO₆ trigonal prism]. Al1, Al2, Al3, Al4 and Al5 have 4 O at 1.72 to 1.78 Å [AlO₄ tetrahedron, angles 98 to 121°]. O1 has 2 Ca at 2.13 Å (180° apart). O2, O3, O4, O8 and O9 have 2 Al at 1.74 to 1.78 Å (135 to 138° apart) and 2 Ca at 2.35 to 2.54 Å. O5 has 2 Al at 1.74 and 1.75 Å (138° apart) and 1 Ca at 2.31 Å. O6 and O7 have 1 Al at 1.72 to 1.73 Å and 3 Ca at 2.34 to 2.47 Å. The shortest Ca–Al distance is 3.10 Å, Al–Al 3.25 Å and Ca–Ca 3.43 Å.", "Formation energy: −3.124 eV per atom, from fcc Ca (space group Fm-3m), fcc Al (space group Fm-3m) and O₂ molecules.", "Magnetism: no moments survive from a start with parallel spins.", "Band gap (MS2): 2.08 eV, direct, at Γ."]}, "run_times": {"this_calculation": ["The learned potential PET-MAD, first guess at the structure, which DFT may not use (59 atoms): 22 s on 4 vCPUs (AMD EPYC).", "VASP, MS2 single point, 2 runs (59 atoms): 13 min (3×3×3 k-mesh) and 18 min (2×2×2 k-mesh, spin-polarised, light settings) on 16 vCPUs (AMD EPYC).", "The learned potential PET-OMat, finite-difference Hessian to precondition DFT's relaxation (59 atoms): 23 s on 4 vCPUs (AMD EPYC).", "VASP, MS2 relaxation (59 atoms, 2×2×2 k-mesh, 4 steps): 25 min on 16 vCPUs (AMD EPYC).", "VASP, MS2 single point with band energies (59 atoms, 16 k-points, bands at 17 k-points): 34 min on 16 vCPUs (AMD EPYC).", "Together these used 24 vCPU-hours."]}}